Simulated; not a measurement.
{"formula": "LiPbP3O9", "space_group": "P-1", "property": "lattice thermal conductivity", "of": {"temperature_K": 600}, "method": {"name": "the phonons' Boltzmann equation with three-phonon, four-phonon and isotope scattering, and wave-like tunnelling between branches, on forces from r²SCAN", "program": "The DFT code, phono3py 4.13 and FourPhonon 1.3, with our own scripts for the force constants", "known_error": "In our tests near 300 K, some in PBEsol, crystals that were too anharmonic for this method or had imaginary modes came out at 0.3 to 4 times the measured value."}, "notes": ["Wavevectors q are in the reciprocal axes of the conventional cell.", "The vibrations are calculated without spin–orbit coupling, which can shift them with such heavy atoms.", "The remaining notes are on the crystal's structure and ground state.", "The gap in r²SCAN is typically 20 to 30% too narrow, by our tests.", "With spin–orbit coupling a gap in r²SCAN is usually too narrow, so it needn't be nearer the real one than the gap without."], "caution": "Some of these results are doubtful; see the notes after them.", "structure": {"cell": {"a": 6.793, "b": 7.267, "c": 7.432, "alpha": 83.64, "beta": 79.53, "gamma": 82.07}, "sites": [["Li", "2i", 0.04, 0.1739, 0.1724], ["Pb", "2i", 0.4754, 0.7699, 0.8476], ["P", "2i", 0.0857, 0.6132, 0.2163], ["P", "2i", 0.2664, 0.842, 0.4395], ["P", "2i", 0.3489, 0.2808, 0.7719], ["O", "2i", 0.1262, 0.7464, 0.0491], ["O", "2i", 0.1415, 0.4098, 0.2027], ["O", "2i", 0.1494, 0.3517, 0.6924], ["O", "2i", 0.18, 0.6675, 0.3829], ["O", "2i", 0.2047, 0.8498, 0.6417], ["O", "2i", 0.233, 0.0095, 0.3103], ["O", "2i", 0.3243, 0.1138, 0.908], ["O", "2i", 0.4332, 0.4334, 0.8417], ["O", "2i", 0.4922, 0.2255, 0.5839]], "relaxed_in": "r²SCAN", "starting_structure": "a measured one from the Crystallography Open Database"}, "values": {"conductivity_W_per_m_K": null}, "ground_state": {"method": "r²SCAN", "program": "dft", "energy_above_hull_meV_per_atom": 1, "magnetic_order": "none"}, "notes_on_the_results": {"notes": ["The conductivity isn't settled, since the calculation gives its phonons a mean width of 11.4% of their frequencies, which is too wide for the method, whose limit is 8%. That width may be the method's error, since the crystal has stiff bonds, with phonons up to 1326 cm⁻¹, and where such bonds swing, as in a molecular ion, this method can overstate four-phonon scattering. Without four-phonon scattering, whose calculated rates are unsure once they are so high, the mean width would be 5.7%. The fitted force constants give no imaginary phonon.", "The solution itself came to 1.09 W/(m K), as a mean over directions. That and the figures below may be far off, and count as no values. In our tests, crystals that were too anharmonic mostly came out at 0.4 to 0.9 times their measured conductivities, but CuI at 4 times. The force constants were fitted to the forces in 142 randomly displaced supercells, with Born charges found by perturbation theory with r²SCAN.", "By direction, the solution came to 1.58 W/(m K) along a, 0.90 along b and 0.80 along c.", "The heat capacity is 2.79 MJ/(m³ K). In displacements as large as classical thermal motion's, the cubic forces are 19% of the harmonic ones. The strongest bonds set that figure, which says little of a loosely held atom. Over all the modes, most of which carry little heat, the phonons' widths are on average 11.4% of their frequencies, and would be 5.7% without four-phonon scattering. Four-phonon collisions make 35% of the scattering of those that carry the heat.", "Half of the heat is carried by phonons below 58 cm⁻¹, and nine tenths below 903, in a spectrum that reaches 1326 and whose widest gap runs from 772 to 874. Half is carried by free paths of over 1.1 nm, in modes that hold 2.1% of the heat capacity. Half is carried by phonons that are faster than 2.0 km/s, and half by those that live longer than 0.77 ps. These medians follow whichever modes still carry the heat, so more scattering can raise them. Those figures are of the mean over directions. In the worst one, half of the heat is carried by modes that hold 0.40% of the heat capacity, and the carriers' velocities have a median component that way of 1.3 km/s, and their lifetimes a median of 1.7 ps. In the best, those are 3.1%, 1.6 km/s and 0.38 ps.", "By frequency, in steps of 200 cm⁻¹ from zero, the shares of the heat are 63, 8, 14, 2, 6 and 4%, with 3% above 1200. By branch, counted from the lowest at each wavevector, the first 6 carry 21, 17, 10, 3, 1 and 1%, and the other 78 together 47%.", "These are the 8 modes with the largest shares of the heat on this mesh of 175 wavevectors, each with its number of equivalent wavevectors, its frequency, speed and lifetime, and their joint share: branch 1 at q = (0, 0, 1/5), ×2, 17 cm⁻¹, 2.9 km/s, 9.5 ps, 4.9%; branch 2 at q = (0, 1/5, 0), ×2, 23 cm⁻¹, 2.9 km/s, 6.8 ps, 3.7%; branch 1 at q = (0, 1/5, 0), ×2, 19 cm⁻¹, 2.2 km/s, 9.5 ps, 2.9%; branch 3 at q = (0, 0, 1/5), ×2, 35 cm⁻¹, 3.4 km/s, 2.9 ps, 2.1%; branch 2 at q = (1/7, 0, 0), ×2, 19 cm⁻¹, 2.5 km/s, 7.3 ps, 2.1%; branch 1 at q = (1/7, 0, 1/5), ×2, 22 cm⁻¹, 2.1 km/s, 7.5 ps, 1.9%; branch 3 at q = (0, 1/5, 0), ×2, 41 cm⁻¹, 3.5 km/s, 2.3 ps, 1.8%; branch 3 at q = (1/7, 1/5, 0), ×2, 46 cm⁻¹, 3.2 km/s, 2.6 ps, 1.5%. The modes nearest Γ also stand for the longer waves that the mesh misses, so their shares, and those of the lowest frequencies, depend on the mesh. The four-phonon rates are sampled at random, so the lifetime and share of a mode that is scattered mostly that way can be far off.", "It would be 27% higher without four-phonon scattering, the same with one isotope of each element, and the same by relaxation times, which treat every collision as resisting the flow. Tunnelling between modes gives 62% of it, or 0.68 W/(m K), which is left out of the shares of the heat above. Our own correction for the longest sound waves, which phono3py's mesh samples poorly, gives 6% of the conductivity. In grains of 100 nm, whose walls scatter every phonon, it is 1.07 W/(m K), or 98% as much. That includes 0.68 W/(m K) of tunnelling, which was calculated again with the walls' scattering added to the modes' widths. Of the heat in those grains, tunnelling aside, half is carried below 72 cm⁻¹ and nine tenths below 909, and the lowest three branches carry 45%. With tunnelling, the conductivity within such a grain is 1.55 W/(m K) along a, 0.87 along b and 0.79 along c. Tunnelling isn't calculated again for the mean values without four-phonon scattering and with one isotope of each element, but is held at 0.68 W/(m K).", "By the fitted force constants, the lowest optical mode at Γ is 50 cm⁻¹, with 95% of its kinetic energy on Pb; and the lowest mode of the waves that double the cell, at q = (0, 0, 1/2), is 34 cm⁻¹, moving the atoms mostly along b, with 62% of its kinetic energy on Pb, 23% on O and 15% on P. Under 40 cm⁻¹ the fit can be off by tens of cm⁻¹, and can hide a weak instability. A mode can be low because its atoms are heavy, so these shares needn't show which atom is held most loosely.", "At 600 K its phonons are strongly damped. Heat then also shifts their frequencies, which is left out, and can change the value by a third or more. The widths and the four-phonon share may be too high, and the conductivity too low, since the crystal has stiff bonds, with phonons up to 1326 cm⁻¹, and where such bonds swing, as in a molecular ion, this method can overstate four-phonon scattering.", "A separate calculation of its harmonic spectrum, by frozen waves, found no imaginary mode at its own wavevectors."]}, "run_times": {"this_property": ["Drawing of randomly displaced supercells: 8 s on 4 vCPUs (AMD EPYC).", "r²SCAN single point, 146 runs: from 7 s (84 atoms, 4 k-points) to 31 s (140 atoms, 2×2×2 k-mesh) on 16 vCPUs (AMD EPYC), summing to 35 min.", "r²SCAN DFPT permittivity and Born charges with their ground state (28 atoms, 36 k-points, further k-points of its own for the field's response): 23 s on 16 vCPUs (AMD EPYC).", "phono3py and FourPhonon, phonon Boltzmann transport with three-phonon scattering and randomly sampled four-phonon processes, after a fit of force constants to given forces (28 atoms, 175 three-phonon q-points): 20 min on 32 vCPUs (AMD EPYC).", "Together these used 20 vCPU-hours."]}}